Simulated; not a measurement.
{"formula": "Ag9AlS6", "space_group": "P1", "property": "Bader charges", "method": {"name": "r²SCAN, with Bader's analysis of the density", "program": "our DFT code", "known_error": "In our tests on over 100 crystals, our DFT code's and VASP's mean charges of an element differed by 0.01 e in the median, and by about 0.3 e at most, in perchlorates, where our DFT code's match a calculation with all the electrons."}, "notes": ["Sites are numbered by element in the order of the structure's list, and are given only where an element's atoms differ by 0.05 e or more.", "A Bader charge is not an oxidation state: in a salt it's usually smaller, and in an alloy it also counts how the atoms share the space.", "Our own script averages the atoms' charges, and gives any maximum of the density on a bond between two like atoms of a non-metal or metalloid to those atoms.", "The remaining notes are on the crystal's structure and ground state.", "r²SCAN puts Cu's and Ag's filled d levels too high, so such a compound's gap is typically 0.6 to 1.1 eV too narrow, and can close."], "caution": "The crystal's structure or ground state is in some doubt; see the notes after the results.", "structure": {"cell": {"a": 7.706, "b": 7.653, "c": 7.661, "alpha": 59.17, "beta": 59.29, "gamma": 59.47}, "sites": [["Ag", "1a", 0, 0, 0], ["Ag", "1a", 0.0409, 0.5417, 0.2891], ["Ag", "1a", 0.0156, 0.9469, 0.4994], ["Ag", "1a", -0.0397, 0.4622, 0.7285], ["Ag", "1a", 0.2572, 0.1721, 0.0219], ["Ag", "1a", 0.4985, 0.5232, 0.9798], ["Ag", "1a", 0.3839, 0.5429, 0.5473], ["Ag", "1a", 0.6576, 0.8262, 0.9453], ["Ag", "1a", 0.8025, 0.3699, 0.2205], ["Al", "1a", 0.4961, 0.0123, 0.4496], ["S", "1a", 0.1361, 0.144, 0.5786], ["S", "1a", 0.2686, 0.7735, 0.1964], ["S", "1a", 0.601, 0.1223, 0.0885], ["S", "1a", 0.6101, 0.1422, 0.5645], ["S", "1a", 0.6387, 0.6508, 0.5661], ["S", "1a", 1.0465, 0.5757, 0.9243]], "relaxed_in": "r²SCAN", "starting_structure": "a calculated one from the Materials Project"}, "values": {"mean_charges_e": {"Ag": 0.38, "Al": 2.34, "S": -0.97}, "charges_of_unlike_sites_e": {"Ag1": 0.37, "Ag2": 0.41, "Ag3": 0.39, "Ag4": 0.37, "Ag5": 0.39, "Ag6": 0.37, "Ag7": 0.41, "Ag8": 0.41, "Ag9": 0.33, "S1": -1.1, "S2": -0.73, "S3": -1.11, "S4": -1.07, "S5": -1.11, "S6": -0.69}, "mean_basin_volumes_Å3": {"Ag": 18.8, "Al": 5.1, "S": 23.4}}, "ground_state": {"method": "r²SCAN", "program": "our DFT code", "energy_above_hull_meV_per_atom": 1, "magnetic_order": "none"}, "notes_on_the_results": {"notes": ["The remaining notes are on the crystal's structure and ground state.", "The crystal's relaxation moved far from the starting structure."]}, "run_times": {"this_property": ["Our DFT code, r²SCAN single point with Bader charges (16 atoms, 5×5×5 k-mesh): 27 s on 16 vCPUs (AMD EPYC)."]}}